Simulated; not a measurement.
{"formula": "ZrTiMn", "space_group": "Imma", "property": "relaxed structure and formation energy", "method": {"name": "r²SCAN", "program": "dft", "known_error": "On magnetic metals in our tests, it missed measured formation enthalpies by 0.08 eV per atom and volumes by 2% on average. Its competing phases and elements may have used any of our builds. Put on one zero, their energies agreed within 0.13 meV per atom in nine of ten, but about one magnetic run in fifty ended in another state."}, "notes": ["A learned potential took the relaxation's first steps, and DFT finished it. No distortion of lower symmetry was looked for, except any that an order of spins or orbitals brings, so the crystal may be unstable against one.", "The hull is built from a list of measured and predicted phases of these elements, in the same method. Most of those were relaxed by a learned potential and then loosely by DFT, which in a few left the potential's cell as it was.", "In our tests the cohesive energies of 22 transition metals missed by 0.4 eV per atom on average, and a compound carries its elements' errors in proportion.", "The states at the Fermi level are averaged over about 0.1 eV.", "Our list of phases has no other structure of this formula, so none was compared.", "r²SCAN can give a metal moments that are too large, or that the real one lacks, and can choose the wrong order.", "r²SCAN's large moments on Mn made several metals' volumes over 5% too large in our tests."], "structure": {"cell": {"a": 5.392, "b": 5.388, "c": 7.537}, "sites": [["Zr", "4e", 0, 0.25, 0.6216], ["Ti", "4a", 0, 0, 0], ["Mn", "4c", 0.25, 0.25, 0.25]], "relaxed_in": "r²SCAN", "before_relaxation": {"source": "a calculated one from the Alexandria database", "space_group": "Imma", "cell": {"a": 5.008, "b": 5.544, "c": 7.127}, "sites": [["Zr", "4e", 0, 0.25, 0.6177], ["Ti", "4a", 0, 0, 0], ["Mn", "4c", 0.25, 0.25, 0.25]]}}, "values": {"formation_energy_eV_per_atom": -0.076, "energy_above_hull_meV_per_atom": 10, "cohesive_energy_eV_per_atom": 4.61, "band_gap_eV": 0.0, "states_at_fermi_level_per_eV_per_atom": 0.99, "unenhanced_sommerfeld_coefficient_mJ_per_K2_per_mol_of_atoms": 2.32, "density_g_per_cm3": 5.89, "volume_Å3_per_atom": 18.25, "magnetic_order": "ferrimagnetic", "kind_of_order_is_decided_in_this_method": true, "net_moment_μB_per_formula_unit": 0.98, "dimensions_of_bonding": 3, "is_polar": false, "nearest_neighbours_Å": {"Ti–Mn": 2.68, "Zr–Mn": 3.11}, "neighbours": {"Zr": "6 Mn (2 at 3.11 and 4 at 3.16 Å), 6 Ti at 3.15 Å and 4 Zr (2 at 3.26 and 2 at 3.32 Å)", "Ti": "4 Mn at 2.68 Å, 2 Ti at 2.69 Å and 6 Zr at 3.15 Å [icosahedron]", "Mn": "4 Ti at 2.68 Å, 2 Mn at 2.70 Å and 6 Zr (2 at 3.11 and 4 at 3.16 Å) [icosahedron]"}, "lowest_mixture_of_other_formulas": [{"formula": "ZrMn2", "space_group": "P6_3/mmc", "share_of_atoms": 0.5, "formation_energy_eV_per_atom": -0.171, "structure_is_from": "the Materials Project"}, {"formula": "Ti", "share_of_atoms": 0.333}, {"formula": "Zr", "share_of_atoms": 0.167}], "energy_above_that_mixture_meV_per_atom": 10}, "notes_on_the_results": {"notes": ["The formation energy is relative to ω-Zr (lower in r²SCAN than its usual form), ω-Ti (lower in r²SCAN than its usual form) and antiferromagnetic δ-Mn (lower in r²SCAN than its usual form)."]}, "run_times": {"relaxation_and_ground_state": ["The learned potential PET-OMat, first guess at the structure, which DFT may not use (6 atoms): 9 s on 4 vCPUs (AMD EPYC).", "r²SCAN single point, 3 runs (6 atoms, spin-polarised): from 18 s (108 k-points) to 47 s (432 k-points, light settings) on 4 vCPUs (AMD EPYC), summing to 99 s.", "r²SCAN relaxation, 6 runs (spin-polarised): from 8 s (6 atoms, 7×7×7 k-mesh, 4 steps) to 56 s (12 atoms, 192 k-points, 7 steps) on 16 vCPUs (AMD EPYC), summing to 2.3 min.", "r²SCAN single point, 6 runs (6 atoms, spin-polarised): from 9 s (75 k-points) to 40 s (9×9×9 k-mesh) on 4 vCPUs (AMD EPYC), summing to 2.3 min.", "r²SCAN single point, 13 runs (spin-polarised): from 12 s (12 atoms, 216 k-points, light settings) to 39 s (24 atoms, 128 k-points, light settings) on 16 vCPUs (AMD EPYC), summing to 4.5 min.", "r²SCAN single point with band energies (6 atoms, 9×9×9 k-mesh, bands at 280 k-points, spin-polarised): 11 s on 16 vCPUs (AMD EPYC).", "Together these used 2.1 vCPU-hours."]}}